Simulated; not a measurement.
{"formula": "Ag3VSe3S", "space_group": "R3m", "property": "point defect", "of": {"defect": "S on Se's site"}, "method": {"name": "HSE06 supercell at one k-point, with the atoms held where r²SCAN+rVV10 left them after a search in PBEsol, and corrected for its size", "program": "VASP 6.6.1, with our DFT code for the band gap and the permittivities, and pydefect 0.10.1 for the correction"}, "notes": ["Charges from +2 to −2 were calculated, in a supercell of 48 atoms whose images lie 10.3 Å apart. There, at one mean-value k-point, away from Γ, VASP relaxed 15 defect structures with PBEsol, and then, with r²SCAN+rVV10, the best at each charge that the defect held. A relaxation stops, often at its first step in the second functional, once it is predicted to gain under 4 meV more in the first or 8 meV in the second, and that gain is counted. One that runs out of steps may have up to 50 meV left. The size correction (after Kumagai and Oba) uses a static permittivity of 6.5 to 6.9 by axis.", "VASP then ran HSE06 on one of the defect's structures and on the perfect cell, with the atoms held. Those are the states that were stable in r²SCAN or might become so, and the hybrid hasn't tested any other charge. The valence-band top is the perfect cell's highest level, moved by r²SCAN's step from its k-point to the true top, and the gap of 1.5 eV is HSE06's by our DFT code.", "An electron that might trap itself beside it wasn't sought. Only the nearest neighbours are listed, so longer bonds may be left out.", "The remaining notes are on the crystal's structure and ground state.", "r²SCAN+rVV10 puts Cu's and Ag's filled d levels too high, so such a compound's gap is typically 0.6 to 1.1 eV too narrow, and can close."], "values": {"host_band_gap_eV": 1.55, "stable_charges": [0], "transition_levels": []}, "structure": {"cell": {"a": 8.378, "c": 10.852}, "sites": [["Ag", "9b", 0.1674, 0.8326, 0], ["V", "3a", 0, 0, 0.1655], ["Se", "9b", 0.1562, 0.8438, 0.2374], ["S", "3a", 0, 0, 0.9614]], "relaxed_in": "r²SCAN+rVV10", "starting_structure": "a calculated one from the Open Quantum Materials Database"}, "ground_state": {"method": "r²SCAN+rVV10", "program": "our DFT code", "energy_above_hull_meV_per_atom": 92, "magnetic_order": "none"}, "notes_on_the_results": {"notes": ["The defect is neutral at every Fermi level, with no level found in the gap. No positive state was found to be stable in the gap. No negative state was found to be stable in the gap.", "Counting from the valence-band top, the study from r²SCAN+rVV10's energies, in the same gap, has no level in the gap.", "At a charge of 0, it has 1 V at 2.25 Å and 3 Ag at 2.46 to 2.49 Å, where Se had 1 V at 2.40 Å and 3 Ag at 2.57 Å."], "on_the_method": {"known_error": "This sort of defect wasn't checked systematically, but donors' levels deeper than 0.1 eV were 0.3 eV from measured ones on average, and anion vacancies' 0.5 eV."}}, "run_times": {"this_property": ["Our DFT code, r²SCAN single point, 2 runs (8 atoms): 10 s (54 k-points) and 15 s (196 k-points) on 4 vCPUs (AMD EPYC).", "Our DFT code, r²SCAN single point with band energies, 3 runs (8 atoms, 108 k-points): from 9 s (bands at 8 k-points) to 44 s (bands at 26 k-points) on 4 vCPUs, summing to 85 s.", "Our DFT code, HSE06 single point with band energies (8 atoms, 80 k-points, bands at 3 k-points): 2.4 min on 16 vCPUs (Intel Xeon).", "Our DFT code, r²SCAN single point with band energies (8 atoms, 108 k-points, bands at 4 k-points): 11 s on 4 vCPUs (Intel Xeon).", "Our DFT code, r²SCAN DFPT Γ-point phonons, permittivity and Born charges with their ground state (8 atoms, 108 k-points, further k-points of its own for the field's response): 53 s on 16 vCPUs (Intel Xeon).", "pydefect, finite-size charge corrections, 13 runs: 1 to 3 s each on 4 vCPUs (AMD EPYC), summing to 26 s.", "Its runs, timed or not, include those on the perfect crystal, and the semilocal search for the defect's structures."]}}